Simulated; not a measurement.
{"formula": "Fe2Pt3Zn", "space_group": "P4/mmm", "property": "magnetocrystalline anisotropy and orbital moments", "method": {"name": "r²SCAN with spin–orbit coupling, in the projected form, by second variation, summed by tetrahedra", "program": "dft", "known_error": "On 20 ferromagnetic metals in our tests, given their measured structures and orders, it had the measured easy direction for 16 and the anisotropy constant within a factor of two for 10, but another order can reverse its sign. r²SCAN has no unique form for spins that can tilt. On 60 random magnets with small cells, in the DFT code but with smearing, older PAW data and coarser k-meshes, the spin–orbit part in its multicollinear form, which we trust less, differed from the projected form's by a median of 21%, and had the other sign for 6. In the projected form, second variation came within 10% of self-consistent runs for 56 of the 58 of those that had both."}, "notes": ["The anisotropy field is 2K/M, the magnetic hardness is √(K/μ₀M²), and the bound on the energy product is for a coercivity as large as that field.", "With so heavy an element, second variation can be a third off a self-consistent result.", "The anisotropy is for 0 K, and includes the dipolar energy. We haven't tested the orbital moments against measurements.", "An element's sites are numbered as they come in the structure.", "The remaining notes are on the crystal's structure and ground state.", "r²SCAN puts the magnetic metals Cr, Fe and Co too low in energy beside many of their compounds, so one that has been made can seem unstable, most of all where that element is among its competing phases.", "r²SCAN can give a metal moments that are too large, or that the real one lacks, and can choose the wrong order."], "values": {"anisotropy_constant_MJ_per_m3": 3.45, "anisotropy_energy_meV_per_magnetic_atom": 0.9, "easy_axis": "c", "direction_is_clear_of_the_k_point_error": true, "anisotropy_field_T": 8.6, "magnetic_hardness_parameter": 2.06, "bound_on_the_energy_product_kJ_per_m3": 203, "spin_magnetisation_T": 1.01, "orbital_moments_μB": {"spins along c": {"Fe": 0.069, "Pt1": 0.086, "Pt2": 0.045}, "spins along a": {"Fe": 0.061, "Pt1": 0.089, "Pt2": 0.046}}}, "structure": {"cell": {"a": 2.773, "c": 10.923}, "sites": [["Fe", "2g", 0, 0, 0.1676], ["Pt", "1c", 0.5, 0.5, 0], ["Pt", "2h", 0.5, 0.5, 0.3335], ["Zn", "1b", 0, 0, 0.5]], "relaxed_in": "r²SCAN", "starting_structure": "a calculated one from the Alexandria database"}, "ground_state": {"method": "r²SCAN", "program": "dft", "energy_above_hull_meV_per_atom": 5, "magnetic_order": "ferromagnetic"}, "notes_on_the_results": {"notes": ["Spin–orbit coupling is added to the collinear state by second variation. In r²SCAN the spin moments within atomic spheres are Fe 3.33, Pt1 0.44, Pt2 0.22 μB. The magnetic atoms are taken to be those of Fe.", "The easy axis is c. Spins at right angles to it, along a, cost 0.90 meV per magnetic atom more, so K = 3.45 MJ/m³, to within about 0.21 from the k-points and how they are summed.", "In meV per magnetic atom, the energy along a less that along c is made of +0.95 from spin–orbit coupling in second variation with smearing, +0.04 from removing the smearing and −0.08 from the dipolar fields between the atoms (without a sample's shape). Half the change in each element's spin–orbit energy is Fe −0.22, Pt +1.02, Zn +0.01. That splits what two elements cause together equally between them, and would add up to the first part if second order were exact.", "Orbital moments are means over a site's atoms, projected on orthogonalised (Löwdin) atomic orbitals, in second variation, and positive where parallel to the atom's spin.", "The dipolar part is summed over the spin density of the run without spin–orbit coupling. It leaves out each atom's field on itself, taking an atom to be all the points that lie nearest to it.", "In its projected form, r²SCAN sees the spin density only along the direction that is being tested, so a tilt of the spins away from that direction has no exchange field.", "The finest k-mesh has 18,252 points. The directions' energies are summed on it by tetrahedra, which have no smearing but converge more slowly with the k-mesh. The density, the spin and orbital moments and the elements' shares have a Gaussian smearing of 0.1 eV. The PAW data and the cutoff, of 627 eV, are the defaults of the DFT code."]}, "run_times": {"this_property": ["r²SCAN single point (6 atoms, 676 k-points, spin-polarised): 35 s on 4 vCPUs (Intel Xeon).", "NumPy and SciPy, dipolar sum over the spin density: 5 s on 4 vCPUs (Intel Xeon).", "r²SCAN single point with force-theorem magnetic anisotropy, continued from the converged state, 2 runs (6 atoms, 676 k-points, spin-polarised): 6.8 min (5,408-point k-mesh for the non-self-consistent bands) and 11 min (18,252-point k-mesh for the non-self-consistent bands) on 4 vCPUs (Intel Xeon).", "Together these used 74 vCPU-minutes."]}}